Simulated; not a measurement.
{"subject": "A step of wet etching: the Ge–H bond of Ge(SiH₃)(OH)₂–H, attacked in water by HF, with 3 further water molecules", "context": "The cluster is a free molecule that stands for one site of SiGe, with no lattice to hold it. The etchant is met in dilute HF. Clusters and etchants are crossed systematically, so this needn't be a workable etch, and one step's rate isn't a film's etch rate.", "cluster_smiles": "[OH][Ge:1]([OH])([SiH3])[H:2]", "etchant_smiles": "[FH:3]", "numbered_atoms": "1 is the centre, 2 leaves it, and 3 or an atom like it attacks. Protons on N, O, S and halogens are free to move, so the names are of the starting forms.", "total_charge": 0, "method": {"search": "A learned potential (OrbMol-v2), with a correction for the solvent that we fitted to DFT, searched at random for the complexes, intermediates and saddles, with protons passing directly or by way of the other molecules. It kept only paths on which the named etchant breaks the named bond, though a water may bind the centre too, and which leave the cluster's other bonds whole. So an attack by another of the molecules, on another bond or on a capping group may be faster. Most of that search ran on a quicker network that we taught to copy the potential, which then refined the lowest. All structures are closed shells, so no path by way of radicals, or of the solid's own electrons and holes, was searched.", "structures_and_vibrations": "B3LYP-D4 in PySCF, in a C-PCM continuum of water with SMD's radii (but at least 2 Å for metals), then converged the lowest candidates, followed each saddle downhill to both its ends by relaxations in short steps, and gave the vibrations, by differences of its forces. Its basis is def2-SVP on H to F, and def2-TZVP on heavier atoms without the main groups' f functions, with diffuse functions on N, chalcogens and halogens. Every structure, vibration and energy here is from DFT or beyond. ", "energies": "Final energies are single points by PySCF, in the def2-TZVPD basis with density fitting, in SMD's continuum of water at 25 °C, with SMD18's radii for Br and I and at least 2 Å for each metal. Elements past Kr have def2's scalar-relativistic core potentials, and there is no other relativity, no spin–orbit coupling and no counterpoise correction. The second continuum is C-PCM, with 1.2 times the van der Waals radii (1.32 Å for H, and at least 2.4 Å for metals) and no surface tensions. The values in a vacuum are on the same structures. There most ions with two or more negative charges don't bind their last electrons, which only the basis holds in. CCSD(T) is a composite estimate of its basis limit in a vacuum, with ωB97M-V's solvation energy added: Hartree–Fock in quadruple zeta, MP2's correlation extrapolated from triple and quadruple zeta (both by PySCF), and Psi4's DLPNO-CCSD(T) less its local MP2 in triple zeta, with its normal cut-offs, but for a tight one on pairs and looser ones on triples. The bases are jun-cc-pV(n+d)Z for H, B to F and Al to Cl, cc-pwCVnZ for the d block, and aug-cc-pwCVnZ less its highest diffuse shell for the heavier p block, with core potentials from Cu on. The d block's outer cores and the heavier p block's d shells are correlated, and other cores are frozen. On 14 small reactions of ours, the local approximation was 0.014 eV (0.6% of their mean size) from canonical CCSD(T) on average, and at most 0.04 eV (3%), and bound every complex a little too weakly.", "charges_and_bond_orders": "Charges, Wiberg's bond orders (both in intrinsic atomic orbitals) and frontier levels are ωB97M-V's in SMD. Atoms are numbered by their lines in that point's own structure, and angles are in degrees.", "free_energies": "A free energy adds to each method's energy the zero-point and thermal terms of a rigid rotor and harmonic oscillator, with Grimme's free-rotor entropy for soft modes, at 1 mol/L. Each state is the lowest arrangement that was found for it, with no symmetry number or entropy of conformers, so values are for one bond. Changes of conformer and of hydrogen bonds, the moves of protons away from an intermediate's centre or within the reactants' and products' complexes, and a metal's uptake of water are all taken to be fast.", "barriers_and_rates": "The barrier is the largest rise in free energy along the path, from the separate reactants, their complex, or any intermediate that is reached before that rise's top. B3LYP-D4, with estimated thermal terms, judges which minima off the path are so reached. But where such a minimum seemed deep enough to raise the barrier, and its way in lay within about 30 kJ/mol of that top, ωB97M-V at 25 °C settles it for all methods. Every method's barrier is along the path that is lowest by ωB97M-V, which needn't be its own lowest. Rates are Eyring's, with no tunnelling or recrossing. The continuum is that of pure water at 25 °C at every temperature, which is a rough stand-in for a hot or concentrated bath, and its own entropy is counted in the energy. Bringing molecules together costs a gas's entropy here, so a barrier from the separate reactants probably grows too fast with temperature, by roughly 15 kJ/mol in 100 K, and these rates give no reliable activation energy."}, "known_errors": "These calculations missed their check against measurements, in every method. On 31 measured rates of molecules in water, ωB97M-V's barriers are 13 kJ/mol (17%) off on average, which is over a hundredfold in rate. It orders 49 of 53 clearly different pairs of molecules' rates rightly, but its differences are about as far off as the measured ones are large. Against 19 etch rates of Si, Ge and their compounds, each taken as one site's barrier, it's 27 kJ/mol (30%) off, and orders only 16 of 21 clear pairs rightly, so it doesn't predict selectivities. Its 22 activation energies are 30 kJ/mol (51%) too low on average. No molecule tested an oxidation, fluoride's attack on Si, or any bond of Si or Ge but Si–O, and nothing tested HfO₂, ZrO₂, a low-k film or any III–V compound but AlN. For bonds of Ge, ωB97M-V rightly makes SiGe slower than Si in TMAH, but with a barrier 40 kJ/mol (46%) too high. That of Ge in H₂O₂ is 57 (83%) too high, which wrongly makes it slower than Si there, though it really etches far faster. In our own tests, three new searches in place of the one, with an earlier and less thorough way of following them up, moved 102 barriers by 4 kJ/mol (6%) on average, 13 of them by over 10, and by at most 26. Converging and vibrating the structures again in a triple-zeta basis on every atom moved 21 smaller cases' barriers by 1.2 kJ/mol (1.4%) on average, and by at most 4. The forces leave out the grid's response. Adding it, on a finer grid, moved 34 structures' free energies by 0.3 kJ/mol on average (0.4% of a typical barrier), and by at most 3.", "separate_reactants": {"about": "The zero of every level is the cluster alone at 1 mol/L, and the etchant together with its waters at 1 mol/L, each in the continuum.", "cluster": {"centre": "Ge2", "centre's_charge": 1.02, "centre's_neighbours": [{"atoms": "Ge2–H6", "group": "H, which leaves", "length_ang": 1.54, "bond_order": 0.91, "charge": -0.11}, {"atoms": "Ge2–O1", "group": "OH", "length_ang": 1.821, "bond_order": 0.75, "charge": -0.89, "hydrogen_bonds_accepted": 0, "angle_from_the_leaving_atom": 108}, {"atoms": "Ge2–O3", "group": "OH", "length_ang": 1.821, "bond_order": 0.75, "charge": -0.89, "hydrogen_bonds_accepted": 0, "angle_from_the_leaving_atom": 108}, {"atoms": "Ge2–Si4", "group": "SiH₃", "length_ang": 2.389, "bond_order": 0.96, "charge": 0.44, "angle_from_the_leaving_atom": 122}], "highest_filled_eV": -10.414, "lowest_empty_eV": 0.973}, "etchant_with_its_waters": {"molecules": "HF + 3 H₂O", "highest_filled_eV": -11.694}}, "mechanism": "direct: no adduct of the new group was found to lie on the path", "lowest_path_found": [{"point": "the reactants' complex", "molecules": "GeSiH₆O₂ + HF + 3 H₂O", "free_energy_at_25_C_kJ_per_mol": {"ωB97M-V": 17.7, "PBE0-D3(BJ)": 13.1, "r²SCAN-D4": 12.1, "LC-ωPBE-D3(BJ)": 18.1, "CCSD(T)": 19.6, "ωB97M-V in C-PCM": 15.6}, "energy_without_thermal_terms_by_ωB97M-V_kJ_per_mol": -37.3, "centre": "Ge2", "centre's_charge": 0.99, "centre's_neighbours": [{"atoms": "Ge2–H5", "group": "H, which leaves", "length_ang": 1.535, "bond_order": 0.92, "charge": -0.08}, {"atoms": "Ge2–O1", "group": "OH", "length_ang": 1.844, "bond_order": 0.69, "charge": -0.8, "hydrogen_bonds_accepted": 1, "angle_from_the_leaving_atom": 102}, {"atoms": "Ge2–O3", "group": "OH", "length_ang": 1.815, "bond_order": 0.76, "charge": -0.86, "hydrogen_bonds_accepted": 1, "angle_from_the_leaving_atom": 109}, {"atoms": "Ge2–Si4", "group": "SiH₃", "length_ang": 2.394, "bond_order": 0.96, "charge": 0.45, "angle_from_the_leaving_atom": 122}]}, {"point": "saddle 1", "what": "Between the two ends of its descents, Ge2–F6 forms, Ge2–H5 breaks and H19 moves from O8 to H5.", "unstable_mode_per_cm": "636i", "that_mode_mostly_changes": ["O8–H19", "H5–H19"], "free_energy_at_25_C_kJ_per_mol": {"ωB97M-V": 115.5, "PBE0-D3(BJ)": 106.0, "r²SCAN-D4": 88.5, "LC-ωPBE-D3(BJ)": 121.1, "CCSD(T)": 132.7, "ωB97M-V in C-PCM": 110.6}, "energy_without_thermal_terms_by_ωB97M-V_kJ_per_mol": 63.3, "centre": "Ge2", "centre's_charge": 1.26, "centre's_neighbours": [{"atoms": "Ge2–H5", "group": "H₂, which leaves", "length_ang": 1.838, "bond_order": 0.34, "charge": -0.23}, {"atoms": "Ge2–O1", "group": "OH", "length_ang": 1.823, "bond_order": 0.71, "charge": -0.84, "hydrogen_bonds_accepted": 1, "angle_from_the_leaving_atom": 86}, {"atoms": "Ge2–O3", "group": "OH", "length_ang": 1.824, "bond_order": 0.71, "charge": -0.84, "hydrogen_bonds_accepted": 1, "angle_from_the_leaving_atom": 86}, {"atoms": "Ge2–Si4", "group": "SiH₃", "length_ang": 2.394, "bond_order": 0.9, "charge": 0.44, "angle_from_the_leaving_atom": 86}, {"atoms": "Ge2–F6", "group": "F", "length_ang": 1.875, "bond_order": 0.48, "charge": -0.65, "hydrogen_bonds_accepted": 0, "angle_from_the_leaving_atom": 176}], "other_changing_bonds": [{"atoms": "H5–H19", "length_ang": 0.958, "bond_order": 0.46}, {"atoms": "O8–H19", "length_ang": 1.309, "bond_order": 0.35}]}, {"point": "the products' complex", "molecules": "GeSiH₅O₂F + H₂ + 3 H₂O", "free_energy_at_25_C_kJ_per_mol": {"ωB97M-V": -16.7, "PBE0-D3(BJ)": -8.3, "r²SCAN-D4": -20.5, "LC-ωPBE-D3(BJ)": -8.5, "CCSD(T)": -14.2, "ωB97M-V in C-PCM": -19.2}, "energy_without_thermal_terms_by_ωB97M-V_kJ_per_mol": -50.3, "centre": "Ge2", "centre's_charge": 1.35, "centre's_neighbours": [{"atoms": "Ge2–H5", "group": "H₂, which leaves", "length_ang": 4.862, "bond_order": 0, "charge": 0.01}, {"atoms": "Ge2–O1", "group": "OH", "length_ang": 1.779, "bond_order": 0.83, "charge": -0.89, "hydrogen_bonds_accepted": 0}, {"atoms": "Ge2–O3", "group": "OH", "length_ang": 1.776, "bond_order": 0.83, "charge": -0.89, "hydrogen_bonds_accepted": 0}, {"atoms": "Ge2–Si4", "group": "SiH₃", "length_ang": 2.39, "bond_order": 0.93, "charge": 0.46}, {"atoms": "Ge2–F6", "group": "F", "length_ang": 1.821, "bond_order": 0.55, "charge": -0.58, "hydrogen_bonds_accepted": 1}]}], "barrier": {"at_25_C_kJ_per_mol": {"ωB97M-V": 115.5, "PBE0-D3(BJ)": 106.0, "r²SCAN-D4": 88.5, "LC-ωPBE-D3(BJ)": 121.1, "CCSD(T)": 132.7, "ωB97M-V in C-PCM": 110.6}, "range_over_the_methods_kJ_per_mol": 44.2, "that_range_as_percent_of_ωB97M-V's_barrier": 38, "by_ωB97M-V_it_runs": "from the separate reactants to saddle 1", "its_parts_by_ωB97M-V_kJ_per_mol": {"energy_in_a_vacuum": 29.2, "the_continuum": 34.1, "zero_point_energy": 0.7, "thermal_enthalpy": -1.1, "minus_T_times_entropy": 52.6}, "the_same_rise_by_the_structures'_B3LYP-D4_kJ_per_mol": 114.0}, "rates": [{"celsius": 25, "barrier_by_ωB97M-V_kJ_per_mol": 115.5, "log10_of_the_rate_per_second_with_1_mol_per_L_of_etchant": {"ωB97M-V": -7.4, "PBE0-D3(BJ)": -5.8, "r²SCAN-D4": -2.7, "LC-ωPBE-D3(BJ)": -8.4, "CCSD(T)": -10.4, "ωB97M-V in C-PCM": -6.6}, "log10_of_the_dilute_rate_constant_from_the_separate_reactants_by_ωB97M-V_L_per_mol_s": -7.4}, {"celsius": 80, "barrier_by_ωB97M-V_kJ_per_mol": 125.6, "log10_of_the_rate_per_second_with_1_mol_per_L_of_etchant": {"ωB97M-V": -5.7, "PBE0-D3(BJ)": -4.3, "r²SCAN-D4": -1.7, "LC-ωPBE-D3(BJ)": -6.5, "CCSD(T)": -8.3, "ωB97M-V in C-PCM": -5.0}}], "other_minima": [{"point": "intermediate 1", "what": "an adduct", "molecules": "GeSiH₇O₂F + 3 H₂O", "free_energy_at_25_C_kJ_per_mol": {"ωB97M-V": 11.8, "PBE0-D3(BJ)": 17.5, "r²SCAN-D4": 12.7, "LC-ωPBE-D3(BJ)": 18.8, "CCSD(T)": 21.6, "ωB97M-V in C-PCM": 6.5}, "energy_without_thermal_terms_by_ωB97M-V_kJ_per_mol": -49.0, "centre": "Ge2", "centre's_charge": 1.05, "centre's_neighbours": [{"atoms": "Ge2–H5", "group": "H, which leaves", "length_ang": 1.53, "bond_order": 0.91, "charge": -0.1}, {"atoms": "Ge2–O1", "group": "OH₂", "length_ang": 2.344, "bond_order": 0.23, "charge": -0.75, "hydrogen_bonds_accepted": 0, "angle_from_the_leaving_atom": 82}, {"atoms": "Ge2–O3", "group": "OH", "length_ang": 1.841, "bond_order": 0.69, "charge": -0.81, "hydrogen_bonds_accepted": 2, "angle_from_the_leaving_atom": 111}, {"atoms": "Ge2–Si4", "group": "SiH₃", "length_ang": 2.388, "bond_order": 0.94, "charge": 0.44, "angle_from_the_leaving_atom": 128}, {"atoms": "Ge2–F6", "group": "F", "length_ang": 1.861, "bond_order": 0.51, "charge": -0.65, "hydrogen_bonds_accepted": 0, "angle_from_the_leaving_atom": 98}]}], "net_reaction": {"about": "That bond's reaction with the neutral reagent, between separate molecules in the continuum with no explicit water, each at 1 mol/L but for water, which is pure. Against eight measured equilibria, ωB97M-V's net reactions are 28 kJ/mol (109%) too favourable for the four in which HF replaces a borate's OH, and 6 (47%) off on average for the rest. Against the NBS tables (Wagman et al., J. Phys. Chem. Ref. Data 11, Suppl. 2, 1982), ωB97M-V in SMD hydrates a lone HF 14 kJ/mol (43%) too weakly, and a water 4 kJ/mol (16%) too strongly, which by itself makes the side with HF too high.", "smiles": "F + [OH][GeH]([OH])[SiH3] >> [H][H] + [OH][Ge]([OH])([F])[SiH3]", "free_energy_at_25_C_kJ_per_mol": {"ωB97M-V": -56.1, "PBE0-D3(BJ)": -49.0, "r²SCAN-D4": -65.3, "LC-ωPBE-D3(BJ)": -51.3, "CCSD(T)": -50.6, "ωB97M-V in C-PCM": -59.8}, "energy_without_thermal_terms_by_ωB97M-V_kJ_per_mol": -53.0}, "other_saddles_or_held_points": {"about": "These are the structures' own B3LYP-D4 energies, with no thermal terms, above the reactants' complex. None is on the paths above.", "list": [{"between": ["the reactants' complex", "an adduct"], "is_a_saddle": true, "energy_kJ_per_mol": 33.8, "changing_bonds_ang": ["O–H 1.22", "Ge–O 2.65", "F–H 1.42", "O–H 1.21", "O–H 1.04"]}, {"between": ["an adduct", "a side reaction's product"], "is_a_saddle": true, "energy_kJ_per_mol": 34.4, "changing_bonds_ang": ["O–Ge 2.64", "F–H 1.41", "O–H 1.22", "O–H 1.21", "O–H 1.05"]}, {"between": ["the reactants' complex", "intermediate 1"], "is_a_saddle": true, "energy_kJ_per_mol": 39.4, "changing_bonds_ang": ["Ge–F 2.69", "O–H 1.16", "F–H 1.32", "O–H 1.08", "O–H 1.26"]}, {"between": ["intermediate 1", "an adduct"], "is_a_saddle": true, "energy_kJ_per_mol": 43.5, "changing_bonds_ang": ["O–H 1.16", "O–H 1.27"]}, {"between": ["the reactants' complex", "an adduct"], "is_a_saddle": true, "energy_kJ_per_mol": 44.3, "changing_bonds_ang": ["Ge–F 2.37", "F–H 1.36", "O–H 1.21", "O–H 1.06", "O–H 1.21"]}, {"between": ["the products' complex", "a side reaction's product"], "is_a_saddle": true, "energy_kJ_per_mol": 119.5, "changing_bonds_ang": ["Ge–H 1.80", "H–H 1.02", "O–H 1.22"]}]}, "starts_in_the_search": 9555, "series": ["Ge–H, with OH or SiH₃ on the centre, in which what changes is the number of SiH₃ groups on the centre", "Ge(SiH₃)–H, with H or OH on the centre, in which what changes is the number of OH groups on the centre", "Ge(SiH₃)(OH)₂–H with each etchant"], "structures_ang": {"the separate cluster": ["O 0.679 1.794 0.522", "Ge 0.283 0.341 -0.503", "O 1.785 -0.688 -0.559", "Si -1.330 -0.910 0.736", "H 1.128 2.487 0.011", "H -0.002 0.835 -1.933", "H 2.411 -0.379 -1.233", "H -2.564 -0.099 0.873", "H -1.626 -2.170 0.012", "H -0.765 -1.211 2.075"], "the reactants' complex": ["O 0.336 0.499 -1.467", "Ge -1.250 0.109 -0.612", "O -0.922 0.407 1.147", "Si -1.762 -2.218 -0.845", "H -2.185 1.204 -1.143", "F 1.175 2.722 -1.103", "O 2.125 -1.325 -0.666", "O 1.203 -1.149 1.899", "O -0.081 3.015 1.352", "H 0.828 1.764 -1.277", "H -0.679 1.356 1.299", "H -0.739 -3.000 -0.113", "H -1.746 -2.559 -2.288", "H -3.108 -2.461 -0.274", "H 0.376 3.053 0.485", "H 1.052 -0.161 -1.236", "H 0.405 -0.595 1.703", "H 3.045 -1.020 -0.690", "H 0.853 -1.981 2.251", "H 1.873 -1.325 0.293", "H -0.798 3.664 1.286"], "saddle 1": ["O 1.236 0.144 -1.230", "Ge -0.335 0.970 -0.817", "O -0.415 1.546 0.911", "Si -2.262 0.846 -2.234", "H -0.880 -0.659 -0.162", "F 0.322 2.628 -1.393", "O 2.458 -1.914 0.047", "O 0.162 -1.932 1.398", "O 0.465 0.130 3.054", "H 1.830 0.775 -1.670", "H -0.185 2.490 0.945", "H -3.442 0.750 -1.341", "H -2.123 -0.398 -3.029", "H -2.364 2.029 -3.119", "H 0.131 0.723 2.333", "H 2.082 -1.174 -0.495", "H 0.299 -1.263 2.131", "H 1.060 -2.054 0.973", "H -0.433 -1.190 0.499", "H 2.579 -2.651 -0.571", "H -0.185 0.203 3.769"], "the products' complex": ["O 0.354 1.476 -1.298", "Ge -1.169 0.740 -0.747", "O -1.185 -1.018 -1.002", "Si -3.144 1.871 -1.477", "H 0.030 -2.779 2.386", "F -1.066 0.888 1.066", "O 2.460 0.175 -0.118", "O 1.365 0.469 2.345", "O 1.275 -2.154 -0.922", "H 1.159 1.031 -0.928", "H -0.284 -1.441 -0.957", "H -4.295 1.160 -0.877", "H -3.050 3.266 -0.993", "H -3.173 1.806 -2.955", "H 1.820 -1.384 -0.628", "H 0.212 -2.276 1.844", "H 3.386 0.449 -0.190", "H 2.201 0.284 0.834", "H 0.462 0.608 1.995", "H 1.319 -0.381 2.811", "H 1.324 -2.788 -0.190"], "intermediate 1": ["O 0.171 1.339 -0.362", "Ge 1.139 -0.375 0.912", "O -0.394 -1.280 0.444", "Si 0.898 1.233 2.663", "H 2.153 -0.375 -0.233", "F 1.833 -1.814 1.866", "O 0.545 0.578 -2.938", "O -0.510 -1.845 -2.247", "O -2.451 0.529 0.149", "H -0.804 1.299 -0.239", "H -0.481 -2.083 0.983", "H 1.775 2.391 2.364", "H 1.282 0.631 3.963", "H -0.519 1.666 2.702", "H 0.316 1.138 -1.325", "H 0.161 -0.325 -2.802", "H -0.048 1.016 -3.568", "H -0.468 -1.713 -1.269", "H 0.079 -2.593 -2.427", "H -1.875 -0.241 0.363", "H -2.802 0.825 1.002"]}, "run_times": ["search by a learned potential (OrbMol-v2) plus a model of solvation, 2 runs (11 to 21 atoms): 238 to 1,216 s each on 16 vCPUs (AMD EPYC).", "convergence of saddles, with the descents to their ends, by B3LYP-D4 in C-PCM water, in PySCF, 14 runs (21 atoms): 39 to 1,045 s each on 8 vCPUs (AMD EPYC, Intel Xeon).", "relaxation of the lowest candidates by B3LYP-D4 in C-PCM water, in PySCF, 3 runs (21 atoms): 207 to 374 s each on 8 vCPUs (AMD EPYC, Intel Xeon).", "vibrations by B3LYP-D4 in C-PCM water, in PySCF, 4 runs (21 atoms): 318 to 457 s each on 16 vCPUs (AMD EPYC, Intel Xeon).", "def2-TZVPD single points in PySCF, in four functionals in SMD water, and in ωB97M-V also in C-PCM and a vacuum, 10 runs (2 to 21 atoms): 5 to 468 s each on 4 vCPUs (AMD EPYC, Intel Xeon).", "search by a learned potential (OrbMol-v2) plus a model of solvation, 4 runs (2 to 10 atoms): 11 to 291 s each on 4 vCPUs (AMD EPYC).", "relaxation of the lowest candidates by B3LYP-D4 in C-PCM water, in PySCF, 5 runs (2 to 11 atoms): 12 to 117 s each on 4 vCPUs (AMD EPYC, Intel Xeon).", "vibrations by B3LYP-D4 in C-PCM water, in PySCF, 5 runs (2 to 11 atoms): 4 to 150 s each on 4 vCPUs (AMD EPYC, Intel Xeon)."]}